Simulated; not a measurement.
{"formula": "V9O17", "space_group": "P1", "property": "effective masses", "method": {"name": "r²SCAN+U without spin–orbit coupling or phonons, as the bare bands' conductivity masses, averaged over each edge's carriers at 300 K", "program": "The DFT code and BoltzTraP2 26.3.1", "known_error": "Our tests don't cover masses that fail their checks, or that are from a gap under 0.1 eV."}, "notes": ["Carrier masses, by BoltzTraP2 on the DFT code's bands in r²SCAN+U without spin–orbit coupling, whose gap is 0.06 eV. They are averaged over the carriers in all of a band edge's valleys at 300 K, with one relaxation time. Below, k is in the reciprocal axes of the conventional cell. The figures in these notes are only a guide, and aren't given as values.", "These masses can depend strongly on the U, and with the same U two codes differed by a quarter in one of our tests. Real carriers in such a crystal may hop as small polarons, which are left out.", "The remaining notes are on the crystal's structure and ground state.", "In our tests on oxides, the gap in r²SCAN with a U missed measured ones by 0.5 eV on average, and was about as often too wide as too narrow.", "r²SCAN+U can choose the wrong magnetic order, or give one to a crystal that really has none."], "caution": "Some of these results are doubtful; see the notes after them.", "structure": {"cell": {"a": 5.459, "b": 6.96, "c": 14.544, "alpha": 96.26, "beta": 90.55, "gamma": 108.09}, "sites": [["V", "1a", 0, 0, 0], ["V", "1a", -0.0051, 0.496, 0.9968], ["V", "1a", 0.0992, 0.4933, 0.5642], ["V", "1a", 0.097, 1.0024, 0.57], ["V", "1a", 0.1383, 0.4011, 0.7694], ["V", "1a", 0.138, 0.9065, 0.7733], ["V", "1a", 0.241, 0.8793, 0.3444], ["V", "1a", 0.2491, 0.3836, 0.3387], ["V", "1a", 0.4127, 0.2847, 0.1187], ["V", "1a", 0.4116, 0.7871, 0.117], ["V", "1a", 0.5343, 0.7891, 0.6842], ["V", "1a", 0.5437, 0.2908, 0.689], ["V", "1a", 0.5851, 0.2034, 0.892], ["V", "1a", 0.5773, 0.7036, 0.8894], ["V", "1a", 0.6744, 0.1888, 0.4502], ["V", "1a", 0.6746, 0.6904, 0.4526], ["V", "1a", 0.8264, 0.0689, 0.2238], ["V", "1a", 0.8307, 0.5764, 0.2256], ["O", "1a", 0.0271, 0.8491, 0.4529], ["O", "1a", 0.0563, 0.6241, 0.1218], ["O", "1a", 0.1023, 0.2688, 0.0332], ["O", "1a", 0.1306, 0.5894, 0.3111], ["O", "1a", 0.1314, 0.1285, 0.7075], ["O", "1a", 0.1833, 0.2448, 0.2192], ["O", "1a", 0.1851, 0.7773, 0.6291], ["O", "1a", 0.2193, 0.0421, 0.8883], ["O", "1a", 0.2903, 0.7049, 0.7974], ["O", "1a", 0.2939, 0.0028, 0.0749], ["O", "1a", 0.3058, 0.5227, 0.4747], ["O", "1a", 0.3699, 0.1734, 0.3821], ["O", "1a", 0.3701, 0.4893, 0.6572], ["O", "1a", 0.3623, 0.6509, 0.9795], ["O", "1a", 0.4448, 0.1449, 0.5689], ["O", "1a", 0.4625, 0.9037, 0.2352], ["O", "1a", 0.4859, 0.4058, 0.8216], ["O", "1a", 0.5183, 0.5613, 0.145], ["O", "1a", 0.5425, 0.89, 0.4242], ["O", "1a", 0.5402, 0.0542, 0.7497], ["O", "1a", 0.6051, 0.5483, 0.334], ["O", "1a", 0.6201, 0.3277, 0.0051], ["O", "1a", 0.7002, 0.9877, 0.9235], ["O", "1a", 0.7042, 0.2833, 0.1923], ["O", "1a", 0.7218, 0.8243, 0.5898], ["O", "1a", 0.7677, 0.9404, 0.1012], ["O", "1a", 0.7843, 0.4759, 0.4994], ["O", "1a", 0.7878, 0.7787, 0.7729], ["O", "1a", 0.8649, 0.4129, 0.6815], ["O", "1a", 0.8829, 0.2129, 0.3575], ["O", "1a", 0.8862, 0.7141, 0.9543], ["O", "1a", 0.9352, 0.3548, 0.8678], ["O", "1a", 0.9636, 0.1975, 0.5386], ["O", "1a", 0.9532, 0.8742, 0.2676]], "relaxed_in": "r²SCAN+U (U = 1 eV on V)", "starting_structure": "a calculated one from the Materials Project"}, "values": {"electron_mass_mₑ": null, "hole_mass_mₑ": null}, "ground_state": {"method": "r²SCAN+U", "program": "dft", "energy_above_hull_meV_per_atom": 9, "magnetic_order": "ferromagnetic"}, "notes_on_the_results": {"notes": ["Electrons, whose edge lies at a point near k = (0.15, 0.13, −0.46): 2.08 mₑ along b, 7.68 at 9° from the normal to the bc plane and 16.4 at 6° from the normal to the ab plane, with a harmonic mean of 4.47. Their density-of-states mass, that of one band with both spins which would hold as many carriers as all their valleys do, is 3.48 mₑ. At the edge's own wavevector, the next band of its spin lies 0.14 eV higher. Among the states within 0.1 eV of the edge, that vertical distance falls to about 0.01 eV. The other spin's edge lies about 1.11 eV higher.", "Holes, whose edge lies at the zone-boundary point k = (0.5, −0.5, 0): 1.81 mₑ at 8° from b, 4.75 at 8° from the normal to the bc plane and 35.2 at 3° from the normal to the ab plane, with a harmonic mean of 3.78. Their density-of-states mass, that of one band with both spins which would hold as many carriers as all their valleys do, is 2.76 mₑ. At the edge's own wavevector, the next band of its spin lies 0.03 eV lower. Among the states within 0.1 eV of the edge, that vertical distance falls to about 0.01 eV. The other spin's edge lies about 1.78 eV lower.", "With a gap under 0.1 eV the masses are unsure, since a slight error in the levels could close it, or change a light mass greatly."]}, "run_times": {"this_property": ["r²SCAN+U single point with band energies, 9 runs (52 atoms, 192 k-points, spin-polarised): from 4.5 min (bands at 1 k-point) to 13 min (bands at 144 k-points) on 16 vCPUs (AMD EPYC), summing to 75 min.", "BoltzTraP2, band interpolation and Boltzmann transport (52 atoms, 15 bands, 343 irreducible k-points): 7 s on 4 vCPUs (AMD EPYC).", "Together these used 20 vCPU-hours."]}}